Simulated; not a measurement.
{"formula": "Hg2Te2O7", "space_group": "C2/c", "property": "band gap", "method": {"name": "HSE06, without phonons or spin–orbit coupling, but for the values that name the coupling", "program": "dft", "known_error": "In our tests on 150 semiconductors to which it gave 1 to 4 eV, HSE06 missed the measured gap by 0.3 eV on average, and was up to about 1 eV too narrow in ionic ones."}, "notes": ["The change that spin–orbit coupling makes to the gap is from HSE06 made self-consistent with it.", "Coordinates of k are in the reciprocal axes of the conventional cell."], "values": {"band_gap_eV": 3.07, "gap_type": "indirect, but nearly direct", "valence_top_at": "zone-boundary point k = (0.5, 0.5, 0)", "conduction_bottom_at": "Γ", "least_direct_gap_eV": 3.09, "least_direct_gap_at": "Γ", "band_gap_with_spin_orbit_eV": 3.05, "gap_type_with_spin_orbit": "direct, or nearly so", "least_direct_gap_with_spin_orbit_eV": 3.05}, "structure": {"cell": {"a": 13.029, "b": 7.443, "c": 13.462, "beta": 112.71}, "sites": [["Hg", "4c", 0.25, 0.25, 0], ["Hg", "4d", 0.25, 0.25, 0.5], ["Hg", "4e", 0, 0.2017, 0.25], ["Hg", "4e", 0, 0.7255, 0.25], ["Te", "4a", 0, 0, 0], ["Te", "4b", 0, 0.5, 0], ["Te", "8f", 0.2269, 0.4943, 0.2556], ["O", "8f", 0.0393, 0.2512, 0.545], ["O", "8f", 0.0568, 0.4416, 0.1524], ["O", "8f", 0.0672, 0.0178, 0.397], ["O", "8f", 0.1437, 0.07, 0.1046], ["O", "8f", 0.147, 0.4754, 0.0017], ["O", "8f", 0.1682, 0.295, 0.7978], ["O", "8f", 0.1907, 0.3045, 0.3302]], "relaxed_in": "r²SCAN", "starting_structure": "a measured one from the Crystallography Open Database"}, "ground_state": {"method": "r²SCAN", "program": "dft", "energy_above_hull_meV_per_atom": 6, "band_gap_eV": 2.19, "band_gap_with_spin_orbit_eV": 2.15, "magnetic_order": "none"}, "run_times": {"this_property": ["HSE06 single point with band energies (44 atoms, 15 k-points, bands at 5 k-points): 58 s on 32 vCPUs (Intel Xeon).", "HSE06 single point with band energies (44 atoms, 9 k-points, bands at 1 k-point): 18 s on 16 vCPUs (AMD EPYC).", "HSE06+SOC single point with band energies (44 atoms, 9 k-points, bands at 1 k-point): 5.0 min on 32 vCPUs (Intel Xeon).", "Together these used 3.3 vCPU-hours."]}}